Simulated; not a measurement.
{"formula": "V4GaGeN2", "space_group": "P-6m2", "property": "magnetocrystalline anisotropy and orbital moments", "method": {"name": "r²SCAN with spin–orbit coupling, in the projected form, by second variation, summed by tetrahedra", "program": "dft", "known_error": "On 20 ferromagnetic metals in our tests, given their measured structures and orders, it had the measured easy direction for 16 and the anisotropy constant within a factor of two for 10, but another order can reverse its sign. r²SCAN has no unique form for spins that can tilt. On 60 random magnets with small cells, in the DFT code but with smearing, older PAW data and coarser k-meshes, the spin–orbit part in its multicollinear form, which we trust less, differed from the projected form's by a median of 21%, and had the other sign for 6. In the projected form, second variation came within 10% of self-consistent runs for 56 of the 58 of those that had both."}, "notes": ["In the calculated order, spins are opposed in all of the V1–V2 pairs at 2.70 Å and in none of the V1–V1 pairs at 2.97 Å. An element's sites are numbered as they come in the structure. The real crystal's pattern can be another.", "The anisotropy is for 0 K, and includes the dipolar energy. We haven't tested the orbital moments against measurements.", "The remaining notes are on the crystal's structure and ground state.", "r²SCAN can give a metal moments that are too large, or that the real one lacks, and can choose the wrong order."], "structure": {"cell": {"a": 2.967, "c": 12.403}, "sites": [["V", "2g", 0, 0, 0.3371], ["V", "2h", "1/3", "2/3", 0.1684], ["Ga", "1a", 0, 0, 0], ["Ge", "1d", "1/3", "2/3", 0.5], ["N", "2i", "2/3", "1/3", 0.2525]], "relaxed_in": "r²SCAN", "starting_structure": "a calculated one from the Open Quantum Materials Database"}, "values": {"anisotropy_constant_MJ_per_m3": -0.023, "anisotropy_energy_meV_per_magnetic_atom": -0.0033, "easy_plane_at_right_angles_to": "c", "direction_is_clear_of_the_k_point_error": true, "orbital_moments_μB": {"spins along c": {"V1": -0.009, "V2": -0.009}, "spins along a": {"V1": -0.01, "V2": -0.012}}}, "ground_state": {"method": "r²SCAN", "program": "dft", "energy_above_hull_meV_per_atom": 45, "magnetic_order": "ferrimagnetic"}, "notes_on_the_results": {"notes": ["Spin–orbit coupling is added to the collinear state by second variation. In r²SCAN the spin moments within atomic spheres are V1 0.87, V2 −0.81, Ga 0.03, Ge −0.03 μB.", "The spins lie in the plane at right angles to c. Along c they cost 0.0033 meV per magnetic atom more, so K = −0.0227 MJ/m³, to within about 0.0056 from the k-points and how they are summed.", "In meV per magnetic atom, the energy along a less that along c is made of +0.0140 from spin–orbit coupling in second variation with smearing, +0.0008 from removing the smearing and −0.0181 from the dipolar fields between the atoms (without a sample's shape). Half the change in each element's spin–orbit energy is V +0.0113, Ga −0.0012, Ge +0.0039, N +0.0003. That splits what two elements cause together equally between them, and would add up to the first part if second order were exact.", "Orbital moments are means over a site's atoms, projected on orthogonalised (Löwdin) atomic orbitals, in second variation, and positive where parallel to the atom's spin.", "The dipolar part is summed over the spin density of the run without spin–orbit coupling. It leaves out each atom's field on itself, taking an atom to be all the points that lie nearest to it. With touching spheres as the atoms, it would be −0.0168 meV per magnetic atom, in place of −0.0181.", "In its projected form, r²SCAN sees the spin density only along the direction that is being tested, so a tilt of the spins away from that direction has no exchange field.", "The finest k-mesh has 4,056 points. The directions' energies are summed on it by tetrahedra, which have no smearing but converge more slowly with the k-mesh. The density, the spin and orbital moments and the elements' shares have a Gaussian smearing of 0.1 eV. The PAW data and the cutoff, of 561 eV, are the defaults of the DFT code."]}, "run_times": {"this_property": ["r²SCAN single point (8 atoms, 507 k-points, spin-polarised): 18 s on 4 vCPUs (Intel Xeon).", "NumPy and SciPy, dipolar sum over the spin density: 4 s on 4 vCPUs (Intel Xeon).", "r²SCAN single point with force-theorem magnetic anisotropy, continued from the converged state (8 atoms, 507 k-points, 4,056-point k-mesh for the non-self-consistent bands, spin-polarised): 2.4 min on 4 vCPUs (Intel Xeon).", "Together these used 11 vCPU-minutes."]}}